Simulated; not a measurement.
{"material": "amorphous SiO₂/largely crystalline HfO₂ with an oxide layer of Ga, at 10.9×10¹⁴ cations/cm²", "family": "thinner and thicker dipole layers between amorphous silica and largely crystalline hafnia", "design": {"dopant": "Ga", "codopant": null, "share": 50, "cations": 12}, "added_cations_1e14_per_cm2": {"Ga": 10.88}, "method": "Learned potentials made this structure. NEP89 quenched the two films, and PET-MAD relaxed them, and then, with every mass set to 25 u, melted the middle of the stack at 5000 K, held it at 3200 K for 4.5 ps, cooled it to 1400 K in 9 ps and then to 100 K, and relaxed it. r²SCAN at 500 eV (PAW, Γ point, dipole correction) then relaxed it for up to 12 steps, towards 0.12 eV/Å. Atoms tagged 0 stayed where the potentials put them, and those tagged 2 moved as one body. The undoped stacks' and crystalline oxides' values were calculated beforehand in the DFT code, with the same PAW files. A threshold shift is the vacuum step of a blank, which is the same stack with a layer of HfO₂, less this stack's. The blank's layer has as many cations as this one. What HSE06 adds to the blank is taken from a blank with eight. No cell was tested for whether bonds still join the silica to the hafnia.", "check_against_measurements": "At this dose the method failed its check. With La, Al and Y, mean shifts from the blank were 0.37 V off, where predicting no shift gives 0.29, though the three came out in the measured order. From the stack with no layer, which wasn't the check's zero, they were 0.20 V off. The measured values were interpolated or scaled from other doses, and the other elements and quantities are unchecked at this one. No measured shift was compared for Ga.", "limits": "There is no silicon channel, gate metal or fixed charge, and the layer was put at the interface by hand. The potentials have no explicit long-range electrostatics. PET-MAD's energies favour large dipoles more than r²SCAN's do, so it probably exaggerates differences between layers. The slab's free faces can set its gap. The melt's height is fixed by an assumed volume for each oxide, which the added thickness mostly repeats.", "note": "This is one small glass. Its step scatters from glass to glass by 0.6 to 1.2 V, depending on the layer, so only the mean of many is a prediction. A state's shares are as the DFT code divides it among the atoms, and another division would give other shares.", "zero_of_the_shifts": "The blank only adds HfO₂ to HfO₂, which should shift nothing, yet its vacuum step lies 0.41 ± 0.05 V from that of the stack with no layer, for an unknown cause. So the zero of these shifts is unsure by about that much, and those from the blank were mostly more negative than the measured ones.", "threshold_shift_of_all_cells_V": {"mean": 0.132, "standard_error": 0.076, "cells": 128, "mean_from_the_stack_with_no_layer": 0.542}, "r2SCAN": {"vacuum_step_hafnia_less_silica_eV": -1.437, "slab_gap_eV": 3.157, "highest_filled_state_shares": {"Si": 0.0, "O": 0.95, "Hf": 0.04, "Ga": 0.0}, "lowest_empty_state_shares": {"Si": 0.03, "O": 0.54, "Hf": 0.08, "Ga": 0.35}, "threshold_shift_V": -0.791, "largest_force_left_eV_per_angstrom": 0.1, "dopants": {"Ga": {"effective_coordination_number": 3.94, "oxygen_bond_angstrom": 1.86, "share_of_its_oxygens_on_Si": 0.42, "share_of_its_oxygens_on_Hf": 0.58}}, "Si_O_Si_bridges": 40, "oxygens_on_one_Si": 16, "O_O_bonds": 0}, "structure_from_the_learned_potentials": {"cell_angstrom": [10.5, 10.5, 30.0], "elements": "Si O O O O O O Si O Si O O Si O Si Si O O O O O O O Si O Si Si Si O Si O O Si O Si O O O Si Si O O O O O O Si Si O O O O O O Si Si O O O O O Si Si O O O O Si O Si O Si O Hf Hf O Hf Hf Hf O O Hf Hf O O Hf Hf O Hf O O O O O O O Hf O Hf Hf O O O Hf O O O O O O Hf O O Hf O O O Hf O O O Hf O O O Hf O Hf O O O O O O O Hf Hf O Hf Hf O O O O O Ga O O O O Ga O O O O O O Ga O Ga Ga O Ga O Ga Ga O Ga O Ga O O Ga Ga", "tags": "000101010101000101100110101010011100000101101001111000110010110010111110122221212221221211212122211112212211221111111222222112211121212112212111111111111111111111111111111111", "positions_angstrom": [[4.192, 7.309, 6.47], [10.113, 2.678, 7.146], [5.676, 0.878, 5.348], [8.273, 8.084, 14.939], [7.445, 2.252, 6.853], [4.107, 7.21, 12.407], [2.158, 2.069, 6.624], [5.94, 9.552, 11.379], [2.629, 6.923, 6.242], [3.003, 1.808, 15.013], [1.363, 6.406, 8.57], [2.333, 5.906, 10.838], [7.486, 5.762, 8.804], [6.693, 7.176, 8.691], [5.198, 10.013, 6.167], [8.218, 0.328, 9.966], [8.448, 8.192, 6.603], [7.589, 5.26, 10.33], [9.728, 8.721, 12.936], [10.499, 6.681, 6.202], [5.989, 3.708, 5.48], [3.363, 2.638, 10.937], [0.18, 7.666, 10.456], [3.377, 1.341, 7.42], [1.127, 9.869, 11.64], [1.363, 6.176, 6.942], [0.24, 0.737, 11.703], [5.959, 2.256, 6.23], [6.961, 8.584, 12.17], [1.162, 3.162, 7.306], [6.44, 9.789, 7.188], [0.164, 7.094, 15.109], [0.91, 6.207, 10.121], [9.263, 0.327, 11.183], [8.837, 1.728, 7.45], [5.156, 6.067, 6.11], [8.263, 9.516, 9.006], [6.666, 4.734, 7.85], [5.213, 7.354, 9.308], [1.496, 6.886, 16.026], [4.788, 8.552, 5.563], [8.004, 5.015, 16.12], [4.818, 6.055, 10.17], [4.737, 2.256, 7.33], [6.759, 0.326, 10.71], [1.644, 3.34, 8.861], [6.424, 5.077, 6.256], [4.374, 9.953, 14.008], [4.095, 4.652, 12.368], [9.337, 4.746, 18.555], [3.363, 2.658, 16.321], [8.926, 6.031, 8.12], [8.643, 1.626, 9.058], [3.774, 10.405, 6.836], [3.987, 3.047, 12.373], [9.543, 7.56, 14.06], [4.245, 7.67, 8.067], [7.83, 5.786, 5.755], [5.192, 8.719, 10.216], [1.404, 4.589, 6.619], [1.655, 8.24, 16.883], [0.431, 8.427, 11.853], [8.938, 6.659, 6.61], [8.978, 0.225, 6.838], [2.982, 2.562, 13.583], [2.813, 1.052, 8.917], [10.405, 5.075, 10.706], [2.21, 2.212, 9.889], [0.908, 1.772, 10.7], [3.815, 5.949, 11.439], [8.03, 3.954, 12.987], [8.029, 9.513, 7.396], [6.282, 2.39, 17.824], [9.584, 1.482, 24.226], [4.337, 9.315, 23.125], [0.838, 7.876, 24.649], [6.086, 1.48, 24.226], [9.546, 5.069, 20.558], [9.584, 6.731, 24.225], [4.401, 6.83, 21.023], [2.586, 8.198, 22.832], [7.834, 9.318, 23.128], [2.586, 6.728, 24.222], [8.28, 6.768, 20.767], [0.832, 5.435, 24.591], [0.836, 4.064, 23.123], [9.547, 8.186, 20.157], [7.83, 5.438, 24.598], [2.504, 6.697, 20.583], [9.156, 1.986, 19.081], [7.837, 2.63, 24.652], [7.971, 1.238, 14.219], [6.086, 2.95, 22.837], [6.144, 7.442, 16.952], [7.837, 7.879, 24.652], [4.335, 7.876, 24.651], [7.834, 4.068, 23.126], [6.534, 5.362, 18.966], [9.848, 0.681, 20.505], [6.007, 3.41, 19.762], [8.113, 9.666, 20.973], [2.586, 2.948, 22.831], [4.334, 2.627, 24.65], [6.077, 10.271, 20.495], [7.831, 0.188, 24.6], [9.574, 0.229, 22.641], [4.125, 3.396, 18.634], [2.884, 6.889, 15.066], [0.838, 2.626, 24.65], [2.581, 0.224, 22.64], [2.508, 10.223, 20.16], [8.86, 7.526, 18.138], [3.675, 1.422, 19.892], [4.217, 1.534, 17.883], [2.602, 5.196, 19.368], [5.276, 10.36, 18.479], [9.351, 2.269, 16.554], [0.836, 9.314, 23.124], [9.584, 8.202, 22.837], [6.081, 0.227, 22.64], [0.832, 0.185, 24.593], [4.336, 4.065, 23.123], [2.582, 5.474, 22.639], [0.343, 6.718, 20.468], [4.438, 3.845, 21.024], [6.086, 6.728, 24.225], [6.08, 5.477, 22.639], [6.242, 6.539, 20.599], [1.432, 5.478, 16.755], [2.493, 8.34, 19.576], [4.336, 0.185, 24.596], [4.284, 5.219, 16.682], [6.087, 8.201, 22.837], [4.278, 9.646, 21.08], [9.573, 5.478, 22.64], [4.885, 6.638, 15.664], [2.542, 3.19, 20.162], [9.585, 2.952, 22.837], [2.586, 1.479, 24.223], [9.82, 1.117, 14.928], [4.335, 5.434, 24.595], [0.75, 4.037, 21.013], [1.155, 1.425, 20.443], [7.645, 10.184, 17.301], [6.375, 8.329, 19.633], [8.848, 5.132, 11.602], [5.286, 8.783, 14.719], [4.937, 10.21, 12.509], [0.089, 1.398, 13.154], [6.676, 1.615, 20.27], [6.256, 8.955, 17.87], [2.528, 0.233, 17.981], [1.217, 7.327, 12.714], [4.301, 0.757, 15.001], [10.223, 9.961, 16.03], [6.231, 6.244, 14.194], [9.875, 9.832, 18.906], [2.82, 4.487, 17.534], [5.45, 2.438, 12.649], [7.121, 2.353, 13.145], [6.778, 8.059, 13.856], [7.726, 4.139, 20.981], [7.783, 5.231, 14.384], [2.842, 9.472, 14.008], [2.756, 7.769, 13.433], [10.212, 3.195, 17.984], [1.586, 1.026, 15.358], [9.173, 9.123, 17.268], [0.585, 9.466, 21.029], [1.59, 10.026, 16.589], [1.5, 3.15, 18.283], [8.959, 6.224, 13.24], [7.881, 1.532, 17.728], [7.94, 5.86, 17.713]]}, "structure_after_r2SCAN": {"cell_angstrom": [10.5, 10.5, 30.0], "elements": "Si O O O O O O Si O Si O O Si O Si Si O O O O O O O Si O Si Si Si O Si O O Si O Si O O O Si Si O O O O O O Si Si O O O O O O Si Si O O O O O Si Si O O O O Si O Si O Si O Hf Hf O Hf Hf Hf O O Hf Hf O O Hf Hf O Hf O O O O O O O Hf O Hf Hf O O O Hf O O O O O O Hf O O Hf O O O Hf O O O Hf O O O Hf O Hf O O O O O O O Hf Hf O Hf Hf O O O O O Ga O O O O Ga O O O O O O Ga O Ga Ga O Ga O Ga Ga O Ga O Ga O O Ga Ga", "tags": "000101010101000101100110101010011100000101101001111000110010110010111110122221212221221211212122211112212211221111111222222112211121212112212111111111111111111111111111111111", "positions_angstrom": [[4.192, 7.309, 6.47], [10.113, 2.678, 7.146], [5.676, 0.878, 5.348], [8.336, 7.894, 14.907], [7.445, 2.252, 6.853], [4.129, 7.175, 12.376], [2.158, 2.069, 6.624], [5.962, 9.518, 11.396], [2.629, 6.923, 6.242], [3.01, 1.709, 14.919], [1.363, 6.406, 8.57], [2.344, 5.865, 10.832], [7.486, 5.762, 8.804], [6.693, 7.176, 8.691], [5.198, 10.013, 6.167], [8.227, 0.322, 9.964], [8.448, 8.192, 6.603], [7.598, 5.241, 10.316], [9.752, 8.638, 12.943], [10.499, 6.681, 6.202], [5.989, 3.708, 5.48], [3.412, 2.645, 10.878], [0.156, 7.589, 10.468], [3.377, 1.341, 7.42], [1.147, 9.813, 11.631], [1.363, 6.176, 6.942], [0.28, 0.695, 11.661], [5.959, 2.256, 6.23], [6.996, 8.554, 12.162], [1.162, 3.162, 7.306], [6.44, 9.789, 7.188], [0.193, 6.826, 15.023], [0.921, 6.153, 10.108], [9.3, 0.285, 11.154], [8.837, 1.728, 7.45], [5.156, 6.067, 6.11], [8.263, 9.516, 9.006], [6.666, 4.734, 7.85], [5.213, 7.354, 9.308], [1.536, 6.641, 15.939], [4.788, 8.552, 5.563], [8.056, 4.782, 15.955], [4.821, 6.034, 10.139], [4.737, 2.256, 7.33], [6.785, 0.322, 10.761], [1.644, 3.34, 8.861], [6.424, 5.077, 6.256], [4.431, 9.842, 14.043], [4.116, 4.617, 12.356], [9.437, 4.502, 18.36], [3.38, 2.578, 16.202], [8.926, 6.031, 8.12], [8.643, 1.626, 9.058], [3.774, 10.405, 6.836], [4.046, 3.007, 12.319], [9.6, 7.396, 14.001], [4.245, 7.67, 8.067], [7.83, 5.786, 5.755], [5.202, 8.717, 10.22], [1.404, 4.589, 6.619], [1.643, 8.006, 16.781], [0.442, 8.375, 11.84], [8.938, 6.659, 6.61], [8.978, 0.225, 6.838], [3.04, 2.448, 13.488], [2.813, 1.052, 8.917], [10.444, 4.976, 10.628], [2.231, 2.218, 9.874], [0.942, 1.737, 10.672], [3.834, 5.907, 11.416], [8.105, 3.782, 12.849], [8.029, 9.513, 7.396], [6.4, 2.156, 17.62], [9.722, 1.222, 24.021], [4.474, 9.056, 22.92], [0.975, 7.617, 24.444], [6.223, 1.221, 24.021], [9.677, 4.823, 20.358], [9.722, 6.472, 24.02], [4.526, 6.606, 20.879], [2.724, 7.939, 22.627], [7.972, 9.059, 22.923], [2.724, 6.469, 24.017], [8.404, 6.521, 20.582], [0.97, 5.176, 24.386], [0.973, 3.805, 22.918], [9.68, 7.931, 19.961], [7.968, 5.178, 24.393], [2.639, 6.43, 20.397], [9.289, 1.745, 18.924], [7.974, 2.371, 24.447], [7.998, 1.037, 14.081], [6.223, 2.691, 22.631], [6.243, 7.189, 16.803], [7.974, 7.62, 24.447], [4.472, 7.617, 24.446], [7.972, 3.808, 22.921], [6.64, 5.121, 18.796], [9.994, 0.417, 20.312], [6.13, 3.161, 19.563], [8.252, 9.411, 20.772], [2.723, 2.689, 22.626], [4.471, 2.368, 24.445], [6.209, 10.024, 20.293], [7.968, -0.071, 24.395], [9.711, -0.03, 22.436], [4.262, 3.137, 18.454], [2.929, 6.686, 14.988], [0.976, 2.367, 24.445], [2.719, -0.035, 22.435], [2.648, 9.949, 19.918], [8.963, 7.279, 17.961], [3.803, 1.159, 19.651], [4.347, 1.294, 17.658], [2.759, 4.946, 19.177], [5.405, 10.122, 18.268], [9.429, 2.036, 16.406], [0.974, 9.055, 22.919], [9.722, 7.943, 22.632], [6.218, -0.032, 22.435], [0.97, -0.074, 24.388], [4.473, 3.806, 22.918], [2.72, 5.214, 22.434], [0.473, 6.462, 20.257], [4.576, 3.585, 20.831], [6.223, 6.469, 24.02], [6.217, 5.218, 22.434], [6.361, 6.312, 20.421], [1.515, 5.215, 16.625], [2.644, 8.063, 19.37], [4.474, -0.074, 24.391], [4.406, 4.997, 16.528], [6.224, 7.942, 22.632], [4.41, 9.414, 20.872], [9.711, 5.218, 22.434], [4.945, 6.436, 15.537], [2.662, 2.919, 19.968], [9.723, 2.693, 22.632], [2.723, 1.22, 24.018], [9.848, 0.894, 14.808], [4.473, 5.175, 24.39], [0.875, 3.784, 20.816], [1.296, 1.153, 20.251], [7.791, 9.946, 17.129], [6.498, 8.09, 19.441], [8.893, 5.009, 11.522], [5.368, 8.68, 14.71], [4.925, 10.135, 12.525], [0.135, 1.379, 13.095], [6.826, 1.353, 20.033], [6.399, 8.723, 17.676], [2.677, -0.036, 17.73], [1.239, 7.281, 12.695], [4.339, 0.664, 15.012], [10.33, 9.706, 15.804], [6.297, 6.106, 14.045], [10.03, 9.582, 18.704], [2.934, 4.218, 17.347], [5.509, 2.405, 12.585], [7.192, 2.178, 13.006], [6.842, 7.936, 13.821], [7.866, 3.878, 20.782], [7.826, 5.057, 14.238], [2.897, 9.333, 14.136], [2.78, 7.668, 13.432], [10.326, 2.952, 17.811], [1.619, 0.908, 15.243], [9.318, 8.869, 17.082], [0.721, 9.198, 20.825], [1.708, 9.781, 16.339], [1.601, 2.897, 18.143], [8.994, 6.108, 13.128], [7.988, 1.277, 17.611], [8.034, 5.627, 17.542]]}, "run_times": ["melt and quench of 2 cells with the learned potential PET-MAD, 64 runs (174 atoms): 2,351 to 6,699 s each on 4 vCPUs (AMD EPYC, Intel Xeon).", "r²SCAN relaxation, 128 runs (174 atoms): 99 to 1,350 s each on 16 vCPUs (AMD EPYC, Intel Xeon).", "HSE06 single point, 4 runs (174 atoms): 418 to 975 s each on 16 vCPUs (AMD EPYC, Intel Xeon)."]}